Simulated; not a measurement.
{"formula": "HfWCr", "space_group": "Imma", "property": "magnetic ordering temperature, exchange couplings and magnons", "method": {"name": "r²SCAN linear response, with a classical Monte Carlo", "program": "The DFT code and UppASD 6.0.2"}, "notes": ["The spins are turned slightly, with all the electrons free to relax, and the energy is mapped on E = −Σ J e·e over pairs of unit vectors, so a positive J favours parallel spins.", "The model leaves out anisotropy, which can hold a collinear order against a small gain.", "The Curie–Weiss temperature is much rougher than an ordering temperature, and can have the wrong sign where couplings compete.", "A coupling's neighbours are the number of such pairs that an atom of its first site has, on average.", "The values leave out spin–orbit coupling.", "The remaining notes are on the crystal's structure and ground state.", "r²SCAN puts the magnetic metals Cr, Fe and Co too low in energy beside many of their compounds, so one that has been made can seem unstable, most of all where that element is among its competing phases.", "r²SCAN can give a metal moments that are too large, or that the real one lacks, and can choose the wrong order."], "caution": "Some of these results are doubtful; see the notes after them.", "structure": {"cell": {"a": 5.148, "b": 5.28, "c": 7.318}, "sites": [["Hf", "4e", 0, 0.25, 0.6237], ["W", "4a", 0, 0, 0], ["Cr", "4c", 0.25, 0.25, 0.25]], "relaxed_in": "r²SCAN", "starting_structure": "a calculated one from the Alexandria database"}, "values": {"neel_temperature_K": null, "mean_field_temperature_K": null, "curie_weiss_temperature_K": -319, "model_keeps_the_order": false, "magnon_bandwidth_meV": null, "mean_spins_by_hirshfeld_partitioning_μB": {"Cr": 1.12}, "chief_couplings": [{"pair": "Cr–Cr", "distance_Å": 2.57, "neighbours": 2, "spins": "opposed", "J_meV": -37.3}, {"pair": "Cr–Cr", "distance_Å": 4.51, "neighbours": 4, "spins": "opposed", "J_meV": -2.0}, {"pair": "Cr–Cr", "distance_Å": 5.15, "neighbours": 2, "spins": "parallel", "J_meV": -5.2}, {"pair": "Cr–Cr", "distance_Å": 5.19, "neighbours": 4, "spins": "parallel", "J_meV": -3.2}, {"pair": "Cr–Cr", "distance_Å": 5.19, "neighbours": 4, "spins": "parallel", "J_meV": 2.6}, {"pair": "Cr–Cr", "distance_Å": 5.28, "neighbours": 2, "spins": "parallel", "J_meV": 3.5}, {"pair": "Cr–Cr", "distance_Å": 7.37, "neighbours": 4, "spins": "parallel", "J_meV": 1.3}]}, "ground_state": {"method": "r²SCAN", "program": "dft", "energy_above_hull_meV_per_atom": 63, "magnetic_order": "antiferromagnetic"}, "notes_on_the_results": {"notes": ["The state that began with all its spins parallel has lost its moments, and lies 11 meV per spin above this order in r²SCAN, which is far less than parallel spins do in the model. So its spins don't follow the model, and none of these values can be relied on.", "In this calculation it is a metal. The spins of Cr are given the atoms' own moments, by Hirshfeld's partitioning, since the DFT code's figure for the moment that turns with each is much smaller, or of the other sign. The magnons depend on that choice, and are rough.", "All of one atom's couplings add up to: Cr +74.2 meV. In such a sum each counts as positive where it favours this order. The model fades them out between 12 and 24 Å, and each sum is of the faded ones, though the chief couplings are given whole. In the model, parallel spins lie 78 meV per spin above this order, with the structure held.", "Cooled in UppASD, the model ends in a spiral or canted state, 0.59 meV per spin below this order. That gain is 1.6% of the cooled state's energy. In that state the Cr–Cr pairs at 2.57 Å that are opposed in this order have a mean cosine of −0.92, and the Cr–Cr pairs at 5.19 Å that are parallel in this order have a mean cosine of +0.81.", "In a classical Monte Carlo (UppASD) the cooled state orders at 97 K, against 291 K in mean field. Since that state isn't the collinear order that was calculated, neither of its temperatures is given as a value. Couplings from small turns may not hold so far from the calculated order, so they suggest only that turning some spins would lower it. Moments this small change their size as they turn, which the model leaves out, so the temperatures may be wrong by a factor of two or more.", "The response is on a k-mesh of 1,000 points, with a smearing of 0.1 eV.", "A metal's distant couplings converge slowly. In our test on 142 metals of up to 16 atoms, by the force theorem, a k-mesh 1.5 times as fine, with the couplings faded out by 36 Å, changed the mean-field temperature by a median 1%. It changed those stiffnesses and magnon speeds that we would give as values by a median 3%, and one in ten by over 14%, and it reversed the order's stability against small turns in 9 of the metals."]}, "run_times": {"this_property": ["r²SCAN single point (6 atoms, 144 k-points, spin-polarised, light settings): 13 s on 4 vCPUs (AMD EPYC).", "r²SCAN single point with exchange couplings (6 atoms, 10×10×10 k-mesh, spin-polarised): 4.4 min on 16 vCPUs (Intel Xeon).", "UppASD, classical Heisenberg Monte Carlo temperature scan with the model's ground state (2 spins and 1,180 couplings per cell, supercells of some thousands of spins): 9.2 min on 4 vCPUs (AMD EPYC).", "Together these used 1.8 vCPU-hours."]}}